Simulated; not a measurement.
{"formula": "La5Pt2Si2", "space_group": "Cmce", "property": "relaxed structure and formation energy", "method": {"name": "r²SCAN", "program": "our DFT code", "known_error": "On alloys and other crystals with few anions or none in our tests, it missed measured formation enthalpies by 0.05 eV per atom and volumes by 1.5% on average. Its competing phases and elements may have used any of our builds. Put on one zero, their energies agreed within 0.13 meV per atom in nine of ten, but about one magnetic run in fifty ended in another state."}, "notes": ["A learned potential took the relaxation's first steps, and DFT finished it. No distortion of lower symmetry was looked for, except any that an order of spins or orbitals brings, so the crystal may be unstable against one.", "The values with spin–orbit coupling rest on a further run, with no atom moved and the spins started along c. All the others leave it out. In our tests on six compounds, our DFT code and VASP differed by 0.01 eV per atom on average in the coupling's effect on the formation energy.", "The hull is built from a list of measured and predicted phases of these elements, in the same method. Most of those were relaxed by a learned potential and then loosely by DFT, which in a few left the potential's cell as it was.", "In our tests the cohesive energies of 22 transition metals missed by 0.4 eV per atom on average, and a compound carries its elements' errors in proportion.", "The states at the Fermi level are averaged over about 0.1 eV.", "A label such as La1 counts that element's sites, in the structure's order.", "The formation energy is relative to double hcp La, fcc Pt and diamond Si.", "Our list of phases has no other structure of this formula, so none was compared."], "caution": "Some of these results are doubtful; see the notes after them.", "values": {"formation_energy_eV_per_atom": -0.922, "energy_above_hull_meV_per_atom": 48, "cohesive_energy_eV_per_atom": 5.41, "band_gap_eV": 0.0, "states_at_fermi_level_per_eV_per_atom": 0.9, "unenhanced_sommerfeld_coefficient_mJ_per_K2_per_mol_of_atoms": 2.12, "density_g_per_cm3": 7.72, "volume_Å3_per_atom": 27.28, "magnetic_order": "ferromagnetic", "kind_of_order_is_decided_in_this_method": true, "net_moment_μB_per_formula_unit": 0.51, "formation_energy_with_spin_orbit_eV_per_atom": -0.909, "band_gap_with_spin_orbit_eV": 0.0, "states_at_fermi_level_with_spin_orbit_per_eV_per_atom": 0.87, "dimensions_of_bonding": 3, "is_polar": false, "nearest_neighbours_Å": {"Si–Si": 2.49, "La–Pt": 3.01}, "neighbours": {"La1": "2 Pt at 3.06 Å, 4 Si (2 at 3.20 and 2 at 3.23 Å) and 8 La (4 at 3.64 and 4 at 3.74 Å)", "La2": "3 Pt (1 at 3.01, 1 at 3.12 and 1 at 3.15 Å), 3 Si (1 at 3.17, 1 at 3.20 and 1 at 3.31 Å) and 4 La at 3.60 to 3.83 Å", "Pt": "7 La at 3.01 to 3.15 Å", "Si": "1 Si at 2.49 Å and 8 La at 3.17 to 3.31 Å"}, "lowest_mixture_of_other_formulas": [{"formula": "La4Si3", "space_group": "I-43d", "share_of_atoms": 0.518, "formation_energy_eV_per_atom": -0.762, "structure_is_by_analogy": true}, {"formula": "La4Pt3", "space_group": "R-3c", "share_of_atoms": 0.259, "formation_energy_eV_per_atom": -1.126, "structure_is_from": "Alexandria"}, {"formula": "LaPt", "space_group": "Cmcm", "share_of_atoms": 0.222, "formation_energy_eV_per_atom": -1.273, "structure_is_from": "the Materials Project"}], "energy_above_that_mixture_meV_per_atom": 48}, "structure": {"cell": {"a": 15.563, "b": 7.909, "c": 7.979}, "sites": [["La", "4a", 0, 0, 0], ["La", "16g", 0.1426, 0.1749, 0.3344], ["Pt", "8d", 0.1964, 0, 0], ["Si", "8f", 0, 0.111, 0.6106]], "relaxed_in": "r²SCAN", "before_relaxation": {"source": "a calculated one from the Alexandria database", "space_group": "Cmce", "cell": {"a": 15.601, "b": 7.896, "c": 7.945}, "sites": [["La", "4a", 0, 0, 0], ["La", "16g", 0.1417, 0.1743, 0.3333], ["Pt", "8d", 0.1973, 0, 0], ["Si", "8f", 0, 0.1118, 0.6122]]}}, "notes_on_the_results": {"notes": ["In a separate calculation of its elastic constants at 0 K, a strain lowered the structure's energy, so it came out mechanically unstable. These values are for it undistorted.", "The relaxed crystal is itself among the listed phases, one from Alexandria.", "DFT often gives a metal weak moments that the real one lacks, so this one's may not be real."]}, "run_times": {"relaxation_and_ground_state": ["The learned potential PET-MAD, first guess at the structure, which DFT may not use (18 atoms): 22 s on 4 vCPUs (Intel Xeon).", "Our DFT code, r²SCAN single point, 12 runs (18 atoms): from 29 s (3×3×3 k-mesh, spin-polarised) to 4.8 min (90 k-points, spin-polarised, light settings) on 4 vCPUs, summing to 27 min.", "Our DFT code, r²SCAN relaxation (18 atoms, 90 k-points, spin-polarised, 7 steps): 2.9 min on 16 vCPUs (AMD EPYC).", "Our DFT code, r²SCAN single point with band energies (18 atoms, 200 k-points, bands at 122 k-points, spin-polarised): 91 s on 16 vCPUs (AMD EPYC).", "Our DFT code, r²SCAN single point with density of states (18 atoms, 36 k-points, 288-point k-mesh for the density of states, spin-polarised): 3.1 min on 4 vCPUs (Intel Xeon Platinum 8488C).", "Our DFT code, r²SCAN+SOC single point with density of states (18 atoms, 36 k-points, 288-point k-mesh for the density of states): 2.9 min on 16 vCPUs (AMD EPYC).", "Together these used 4.0 vCPU-hours."]}}